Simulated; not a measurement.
{"formula": "Ca2AlTaO6", "space_group": "P2_1/c", "property": "the electronic and static permittivities, Born charges and optical vibrations at Γ", "method": {"name": "the dielectric response, starting from the crystal as relaxed in revPBE", "program": "our DFT code", "run_in": "revPBE", "as_run": ["Our DFT code calculated the response to a field and the vibrations at Γ by perturbation theory in revPBE, for the relaxed crystal."], "by_quantity": ["birefringence: revPBE, of the electrons alone, at long wavelengths; in size", "refractive index: revPBE, of the electrons alone, at long wavelengths"], "in_general": "Perturbation theory gives the electronic permittivity and, except in most magnets, the Born charges. Where it can't take the ground state's functional, another stands in. Harmonic vibrations give the ions' part. Against measurements, r²SCAN's electronic permittivity was typically 5% off (HSE06's 2%), at worst 31% high or 66% low, and the top frequency 3%. Across 120 crystals, r²SCAN's static permittivity was typically 4% off below 20, and 21% above. Our DFT code gives the electrons' response and force constants. A repeat uses VASP. Our own scripts take slopes where runs give only forces or Berry phases, impose symmetry and sum rules, find the modes, and apply Gonze and Lee's formulas."}, "notes": ["Our DFT code calculated the response to a field and the vibrations at Γ by perturbation theory in revPBE, for the relaxed crystal."], "structure": {"cell": {"a": 5.439, "b": 5.509, "c": 9.439, "beta": 125.07}, "sites": [["Ca", "4e", 0.2413, 0.0356, 0.749], ["Al", "2a", 0, 0, 0], ["Ta", "2d", 0.5, 0, 0.5], ["O", "4e", 0.1717, 0.2172, 0.4625], ["O", "4e", 0.2447, 0.7104, 0.4617], ["O", "4e", 0.3185, 0.017, 0.246]], "relaxed_in": "revPBE", "starting_structure": "a calculated one from the Open Quantum Materials Database"}, "values": {"electronic_permittivity": 4.28, "static_permittivity": 26.3, "refractive_index": 2.069, "birefringence": 0.016, "lowest_optical_vibration_at_Γ_in_cm⁻¹": 98, "highest_vibration_at_Γ_without_the_longitudinal_shift_in_cm⁻¹": 796, "highest_vibration_at_Γ_with_the_longitudinal_shift_in_cm⁻¹": 796}, "notes_on_the_results": {"notes": ["Electronic permittivity ε∞, with the ions held: 4.28 along b, and from 4.25 to 4.32 in the plane of a and c, with a mean of 4.28. Well below the gap and above the vibrations, the mean gives a refractive index of 2.069, and the birefringence is 0.016.", "Born charges in e, as means over directions: Ca +2.50, Al +3.88, Ta +6.02, O1 −2.47 (principal values −3.74, −1.85 and −1.83), O2 −2.49 (principal values −3.82, −1.85 and −1.80), O3 −2.48 (principal values −3.77, −1.93 and −1.75).", "Static permittivity, with the ions free and the cell held: 26.7 along b, and from 24.7 to 27.5 in the plane of a and c, with a mean of 26.3. Of the 22.0 that the ions add to the mean, 3.37 comes from the vibration at 253 cm⁻¹ (kinetic energy 61% O and 30% Ta), 2.88 from that at 253 cm⁻¹ (59% O and 30% Ta) and 2.79 from that at 261 cm⁻¹ (69% O and 24% Ta). The lowest vibration that adds 0.1 or more is at 101 cm⁻¹ (66% Ta and 27% Ca), and adds 0.14. The polar vibrations' mean frequency, weighted by what each adds and taken over inverse squares, is 217 cm⁻¹.", "Optical vibrations at Γ, without the longitudinal shift, run from 98 to 796 cm⁻¹, and number 57. The lowest one's kinetic energy is 68% Ta and 21% Ca, and the highest one's 100% O. With the field that a long polar wave brings, the polar vibrations reach 739 cm⁻¹ at most, so the highest frequency is still the 796 of one that isn't polar."]}, "run_times": {"this_calculation": ["Our DFT code, revPBE DFPT Γ-point phonons, permittivity and Born charges with their ground state (20 atoms, 36 k-points, further k-points of its own for the field's response): 19 s on 16 vCPUs (AMD EPYC)."]}}